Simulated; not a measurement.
{"what": "The passage of one Bi atom through monolayer 1T-TiS₂ with two S vacancies, one in each face and as close as they can be.", "series": ["Metals through monolayer 1T-TiS₂ with two S vacancies, one in each face and as close as they can be (the metal changes)", "Bi through openings in monolayer 1T-TiS₂ (the opening changes)", "Bi through sheets with two chalcogen vacancies, one in each face and as close as they can be (the sheet changes)"], "method": "Plane-wave PAW DFT in our DFT code, with a smooth cutoff about 360 eV, Gaussian smearing of 0.05 eV, a dipole correction and a search for lower electronic states at each minimum and top. Structures, and every value that names no other method, are from r²SCAN+rVV10 on a shifted 2×2 k-mesh, at its own lattice constant. The values of HSE06+rVV10, rev-vdW-DF2, RPBE are single points at those structures, and not their own minima or saddles. HSE06's rVV10 has our DFT code's own fitted damping. RPBE has no dispersion. Each value under energies includes the change that r²SCAN+rVV10 gave on a shifted 4×4 k-mesh. The periodic cell is neutral, with one guest, and the sheet free-standing, with no substrate, metal film or field. Energies are static, with no zero-point or thermal terms, and with collinear spin and no spin–orbit coupling.", "search": "The learned potential PET-MAD-S 1.6 proposed the structures: it dropped the atom on up to ten spots of each face (or of one, where they're alike) and put it at 16 random places in the sheet, all within 3.2 Å of the defect's middle, and relaxed 8 ways through, of which 2 had their minima relaxed in DFT. The minima and tops given here were then relaxed in r²SCAN+rVV10, with every atom free and the cell fixed, the tops by a climbing elastic band. The atom was also dropped into the widest channel in r²SCAN+rVV10 itself. The path is the lowest over all those hops, which may be joined through copies by symmetry. Hops that looked far lower than the highest weren't climbed. No path was tried on which the atom stays behind in place of one of the sheet's, so a lower route may exist. The landings and the path were chosen on the coarser k-mesh. In choosing the deepest minimum, two more within 0.15 eV of the lowest were also compared on the finer one.", "lab_check": "The barriers are unchecked, as we found no measured one for a metal's passage through a known opening. Against related measurements, mostly on supported sheets or bulk crystals, r²SCAN+rVV10 missed two of our marks. Taking a top under the free atom's energy plus 0.3 eV as passable, it gave 4 of 5 reported outcomes (3 of them inferred with DFT's help), but not the only one that was blocked, Au at bilayer silica. For K on graphene it gave a binding 46% (0.46 eV) stronger, and a height just over 7% lower, than those on graphite, against marks of 25% and 7%. It met our marks on 6 bond lengths in graphene's holes (1.2% off on average; 4 are EXAFS fits of N-doped carbon powders) and on adatoms' sites and magnetism (5 of 6 right, but not Co's site).", "known_errors": "The search can miss a lower path or minimum. A second one, with other random starts and twice the effort, moved 5 of 58 random cases' barriers by over 0.1 eV: one down by 0.4 eV (53%), and four up by 8 to 14%. Another learned potential led DFT to a barrier over 0.1 eV lower in 2 of 27 (by 4 to 5%), and to such a deeper minimum in 1 of 28 (by 7% of its binding). Cells about twice as large moved 10 barriers by 0.05 eV on average (1.5% of their mean, but 45% of the smallest), and their binding energies by up to 7%, though the cases that depend most on the k-mesh weren't among them. In 4 cases VASP, on the same structures, differed by up to 0.02 eV in the barrier (at most 8%) and up to 0.13 eV in the binding energy (29% of that one).", "definitions": "A minimum counts if the guest has pulled none of the sheet's atoms from its place and lies within 4.0 Å of the defect's axis, or else only where no other was found. A landing is the lowest such one that an atom dropped from that side relaxed into, which can lie within the sheet, or at which the proposed paths stopped at over 1.9 Å from the middle on that side, if the way from there has the same top. A barrier is the path's top over that landing, so it leaves out the energy to get away again afterwards. The binding energy is the free atom's and the empty sheet's, less that of the deepest minimum that counts, which needn't lie on the path. A height is over the sheet's middle plane, as that lies about the atom. The solid metal is rhombohedral Bi.", "empty_sheet": {"cell": "Ti16S30", "unstrained_lattice_constant_A": 3.411, "faces_are_alike": true, "widest_straight_channel_radius_to_the_nuclei_A": 2.22, "cell_moment_muB": {"r²SCAN+rVV10": 4.0, "HSE06+rVV10": 4.0, "rev-vdW-DF2": 3.29, "RPBE": 3.78}, "work_function_of_the_upper_face_eV": 5.61, "about": "This is the lowest form that was found from starts near the plain cut. One whose atoms have hopped to other sites could be lower.", "largest_move_as_the_opening_relaxed_A": 0.51}, "free_atom_moment_muB": {"r²SCAN+rVV10": 3.0, "HSE06+rVV10": 3.0, "rev-vdW-DF2": 3.0, "RPBE": 3.0}, "outcome": "In r²SCAN+rVV10 the cell's moment is 3 μB at the upper landing and 1 at the top, so the barrier assumes that the spin changes freely on the way.", "energies": {"barrier_from_above_eV": {"r²SCAN+rVV10": 1.41, "HSE06+rVV10": 1.18, "rev-vdW-DF2": 1.38, "RPBE": 1.56}, "binding_energy_eV": {"r²SCAN+rVV10": 1.96, "HSE06+rVV10": 2.15, "rev-vdW-DF2": 2.31, "RPBE": 1.38}, "top_over_the_free_atom_eV": {"r²SCAN+rVV10": -0.55, "HSE06+rVV10": -0.97, "rev-vdW-DF2": -0.92, "RPBE": 0.18}, "deepest_minimum_over_the_solid_metal_eV": {"r²SCAN+rVV10": 0.58}, "top_over_the_solid_metal_eV": {"r²SCAN+rVV10": 2.0}, "deepest_minimum_over_an_adatom_on_the_perfect_sheet_eV": {"r²SCAN+rVV10": -0.67, "HSE06+rVV10": -1.1, "rev-vdW-DF2": -0.55, "RPBE": -0.37}, "top_over_an_adatom_on_the_perfect_sheet_eV": {"r²SCAN+rVV10": 0.74, "HSE06+rVV10": 0.08, "rev-vdW-DF2": 0.83, "RPBE": 1.18}}, "agreement": {"barrier_from_above": "The 4 functionals span 0.38 eV (27% of r²SCAN+rVV10's value), and agree on the sign.", "binding_energy": "The 4 functionals span 0.93 eV (47% of r²SCAN+rVV10's value), and agree on the sign.", "top_over_the_free_atom": "The 4 functionals span 1.15 eV (209% of r²SCAN+rVV10's value), and differ in sign."}, "rates": {"about": "log₁₀ of the passages a second of an atom at the upper landing, by Arrhenius's law with an assumed, and not calculated, attempt frequency of 10¹³ per second. It leaves out getting away on the far side, and the atom's leaving by easier ways.", "at_100_C": {"r²SCAN+rVV10": -6.0, "HSE06+rVV10": -2.9, "rev-vdW-DF2": -5.6, "RPBE": -8.1, "spread_in_decades": 5.1}, "at_400_C": {"r²SCAN+rVV10": 2.4, "HSE06+rVV10": 4.2, "rev-vdW-DF2": 2.7, "RPBE": 1.3, "spread_in_decades": 2.8}}, "landing_from_above": {"height_A": 2.08, "nearest_neighbours_A": {"S": [2.72], "Ti": [2.93, 3.0, 3.27]}, "guest_hirshfeld_moment_muB": 0.01, "guest_bader_charge_e": 0.06, "largest_move_of_a_sheet_atom_A": 0.3, "cell_moment_muB": {"r²SCAN+rVV10": 3.0, "HSE06+rVV10": 3.0, "rev-vdW-DF2": 2.36, "RPBE": 2.72}, "work_function_of_the_upper_face_eV": 5.43}, "top_of_the_path": {"height_A": 0.65, "nearest_neighbours_A": {"S": [2.63], "Ti": [2.67, 2.68]}, "guest_hirshfeld_moment_muB": 0.01, "guest_bader_charge_e": -0.11, "sheet_bonds_opened": ["S–Ti from 2.30 to 3.70 Å"], "largest_move_of_a_sheet_atom_A": 1.1, "cell_moment_muB": {"r²SCAN+rVV10": 1.02, "HSE06+rVV10": 1.0, "rev-vdW-DF2": 1.63, "RPBE": 1.44}, "work_function_of_the_upper_face_eV": 5.63, "energy_of_bending_the_sheet_alone_eV": 2.34}, "path": {"about": "From above to below, in r²SCAN+rVV10, without the finer mesh. Energies count from the landing from above, and the images' include the smearing's entropy.", "steps": [{"minimum_eV": 0.0, "height_A": 2.08, "nearest_neighbours_A": {"S": [2.72], "Ti": [2.93, 3.0, 3.27]}}, {"hop": "climbed", "top_eV": 1.44, "images_height_A": [2.08, 1.79, 1.22, 0.65, 0.15, -0.23], "images_eV": [0.0, 0.32, 1.03, 1.44, 1.22, 1.11], "images_cell_moment_muB": [3.0, 3.0, 3.0, 1.0, 1.0, 0.0]}, {"minimum_eV": 1.11, "height_A": -0.23, "nearest_neighbours_A": {"S": [2.62], "Ti": [2.77, 2.8, 3.11]}}, {"hop": "climbed", "top_eV": 1.18, "images_height_A": [-0.23, -0.78, -1.28, -1.73, -2.08, -2.1], "images_eV": [1.11, 1.19, 0.68, 0.47, 0.0, 0.01], "images_cell_moment_muB": [0.0, 1.0, 3.0, 3.0, 3.0, 3.0]}, {"minimum_eV": 0.0, "height_A": -2.08, "nearest_neighbours_A": {"S": [2.72], "Ti": [2.93, 3.0, 3.27]}}], "crosses_this_far_from_the_axis_A": 0.6, "higher_paths_tops_eV": [1.49]}, "structures": {"about": "Cartesian positions in Å, from r²SCAN+rVV10, of the guest and of 24 of the sheet's atoms about its way.", "cell": [[13.645, 0.0, 0.0], [-6.822, 11.817, 0.0], [0.0, 0.0, 17.0]], "empty": ["Ti -1.10 1.92 0.00", "S -0.89 3.58 1.48", "S -2.65 2.56 -1.48", "Ti 2.64 -4.57 0.00", "Ti 1.10 -1.92 0.00", "S 2.65 -2.56 1.48", "S 0.89 -3.58 -1.48", "Ti 2.85 1.65 -0.14", "S 4.23 0.52 1.38", "S 2.38 -0.47 -1.25", "Ti 0.89 4.48 -0.01", "S 2.57 3.41 1.38", "S 0.79 2.30 -1.25", "Ti 4.32 -1.47 -0.01", "S 4.27 -3.44 -1.43", "S 4.38 2.52 -1.50", "S -4.38 -2.52 1.50", "Ti -4.32 1.47 0.01", "S -2.38 0.47 1.25", "S -4.23 -0.52 -1.38", "Ti -0.89 -4.48 0.01", "Ti -2.85 -1.65 0.14", "S -0.79 -2.30 1.25", "S -2.57 -3.41 -1.38"], "landing_from_above": ["Bi 0.60 0.22 2.06", "Ti -0.96 1.82 0.16", "S -0.86 3.58 1.52", "S -2.59 2.47 -1.39", "Ti 2.62 -4.54 -0.08", "Ti 1.22 -1.74 -0.12", "S 2.68 -2.53 1.38", "S 0.84 -3.53 -1.49", "Ti 2.69 1.50 -0.11", "S 4.22 0.45 1.37", "S 2.56 -0.47 -1.49", "Ti 0.86 4.50 -0.03", "S 2.51 3.36 1.42", "S 0.75 2.37 -1.30", "Ti 4.38 -1.49 -0.08", "S 4.30 -3.49 -1.50", "S 4.28 2.50 -1.42", "S -4.40 -2.53 1.53", "Ti -4.24 1.49 -0.01", "S -2.62 0.51 1.42", "S -4.23 -0.51 -1.37", "Ti -0.82 -4.57 -0.03", "Ti -2.90 -1.54 0.21", "S -0.71 -2.02 1.24", "S -2.53 -3.34 -1.27"], "top_of_the_path": ["Bi 0.25 -0.32 0.60", "Ti -1.30 1.84 0.31", "S -0.90 3.64 1.62", "S -2.67 2.48 -1.35", "Ti 2.58 -4.63 -0.05", "Ti 1.75 -1.97 -0.88", "S 2.65 -2.48 1.13", "S 0.76 -3.82 -1.67", "Ti 2.84 1.61 -0.26", "S 4.20 0.48 1.27", "S 2.92 -0.29 -1.83", "Ti 0.81 4.40 0.05", "S 2.56 3.34 1.36", "S 0.67 2.23 -1.11", "Ti 4.51 -1.43 -0.16", "S 4.26 -3.47 -1.54", "S 4.39 2.62 -1.51", "S -4.42 -2.54 1.58", "Ti -4.39 1.48 0.12", "S -2.73 0.54 1.63", "S -4.16 -0.49 -1.26", "Ti -0.89 -4.38 0.10", "Ti -2.80 -1.55 0.37", "S -0.93 -2.45 1.61", "S -2.55 -3.30 -1.25"]}, "run_times": ["relaxation with r²SCAN+rVV10 in our DFT code (3 atoms): 6 s on 8 vCPUs (AMD EPYC).", "starting structures, relaxed by the learned potential PET-MAD-S 1.6 (46 atoms): 52 s on 4 vCPUs (AMD EPYC).", "r²SCAN+rVV10 relaxations in our DFT code, with searches for lower electronic states, 22 runs (46 to 47 atoms): 158 to 1,366 s each on 16 vCPUs (AMD EPYC, AMD EPYC 9755, Intel Xeon).", "a search for resting places and paths, by the learned potential PET-MAD-S 1.6 (47 atoms): 285 s on 8 vCPUs (AMD EPYC).", "r²SCAN+rVV10 climbing elastic band in our DFT code, with a search for lower electronic states at its top, 3 runs (47 atoms): 830 to 1,859 s each on 16 vCPUs (AMD EPYC, Intel Xeon).", "single points in our DFT code, with searches for lower electronic states, by r²SCAN+rVV10, rev-vdW-DF2, RPBE, 6 runs (1 to 47 atoms): 36 to 1,217 s each on 16 vCPUs (AMD EPYC, AMD EPYC 9755, Intel Xeon 6975P-C).", "HSE06+rVV10 single point in our DFT code, started from r²SCAN+rVV10's, with searches for lower electronic states, 2 runs (47 atoms): 50 to 56 s each on one H100.", "single points in our DFT code, with searches for lower electronic states, by r²SCAN+rVV10 (46 atoms): 222 s on 16 vCPUs (Intel Xeon).", "HSE06+rVV10 single point in our DFT code, started from r²SCAN+rVV10's, with searches for lower electronic states, 2 runs (1 to 46 atoms): 12 to 56 s each on one H200.", "r²SCAN+rVV10 relaxation of the solid metal in our DFT code (2 atoms): 14 s on 8 vCPUs (AMD EPYC)."]}